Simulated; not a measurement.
{"formula": "K8(H6TeO6)(P8O24)·2H2O", "space_group": "P-1", "property": "orbital make-up of the electronic states", "method": {"name": "r²SCAN, with Löwdin's projections of the states", "program": "our DFT code", "known_error": "In our tests on 61 crystals, our DFT code and VASP agreed within 0.05 eV on a centre and 1 point on a share nine times in ten, but another choice of orbitals often changes a share by 10 to 60% of itself, and typically moves a centre by 0.1 eV, or by 0.3 for an early metal's d and 0.7 for a metal's p."}, "notes": ["Our DFT code projects the states on free atoms' orbitals, made orthogonal by Löwdin's method, and our own script averages over energy, so counts and shares are approximate.", "A shell's centre is the mean energy of the middle 80% of its filled states, over all its element's atoms, and its marks are the means around their 10% and 90% points. Its count includes its share of the bonds, so a formally empty shell has one too.", "What a shell has below the lowest energy that is counted, as in the 2s bands of N, O and F, is left out, so its count can be short.", "Energies are from the valence-band top, and states are counted down to −12 eV, or −17 for K 3p and Te 5s. A shell may have gaps between its marks, so its centre is a mean and needn't be a level. Weight in a distant band can pull a mark far out, and the centre too.", "The shares of the highest filled and the lowest empty state are means over any states that are degenerate with them. Those within 0.3 eV can differ, since a flatter band nearby can outweigh that state.", "The rest of the states lies in shells that aren't named, such as most elements' outer s, or in no orbital, as between the atoms. Most metals' empty p shells aren't projected on, so their neighbours' counts and shares take in part of that weight.", "These states are calculated without spin–orbit coupling, which would split Te 5p.", "The remaining notes are on the crystal's structure and ground state.", "The gap in r²SCAN is typically 20 to 30% too narrow, by our tests."], "caution": "The crystal's structure or ground state is in some doubt; see the notes after the results.", "values": {"filled_shells": {"K 3p": {"electrons_per_atom": 6.0, "centre_eV": -10.51, "lower_mark_eV": -10.7, "upper_mark_eV": -10.4}, "H 1s": {"electrons_per_atom": 0.3, "centre_eV": -6.1, "lower_mark_eV": -7.8, "upper_mark_eV": -3.4}, "P 3p": {"electrons_per_atom": 1.2, "centre_eV": -5.2, "lower_mark_eV": -9.8, "upper_mark_eV": -1.5}, "Te 5s": {"electrons_per_atom": 0.8, "centre_eV": -10.14, "lower_mark_eV": -10.5, "upper_mark_eV": -8.2}, "Te 5p": {"electrons_per_atom": 1.4, "centre_eV": -5.8, "lower_mark_eV": -7.1, "upper_mark_eV": -3.0}, "O 2p": {"electrons_per_atom": 5.0, "centre_eV": -2.51, "lower_mark_eV": -6.8, "upper_mark_eV": -0.4}}, "shares_within_0.3_eV_of_the_valence_band_top_percent": {"O 2p": 97, "P 3p": 1, "the rest": 2}, "shares_within_0.3_eV_of_the_conduction_band_bottom_percent": {"O 2p": 47, "Te 5s": 33, "H 1s": 3, "the rest": 17}, "shares_of_the_highest_filled_state_percent": {"O 2p": 98, "the rest": 2}, "shares_of_the_lowest_empty_state_percent": {"O 2p": 41, "Te 5s": 29, "H 1s": 3, "the rest": 28}}, "structure": {"cell": {"a": 7.539, "b": 10.64, "c": 11.283, "alpha": 66.97, "beta": 79.85, "gamma": 71.48}, "sites": [["K", "2i", 0.0778, 0.6179, 0.0218], ["K", "2i", 0.1594, 0.5871, 0.355], ["K", "2i", 0.2592, 0.1087, 0.5623], ["K", "2i", 0.3668, 0.0843, 0.151], ["H", "2i", 0.0496, 0.6597, 0.7096], ["H", "2i", 0.1501, 0.8903, 0.8366], ["H", "2i", 0.179, 0.1589, 0.84], ["H", "2i", 0.1597, 0.34, 0.2613], ["H", "2i", 0.3004, 0.8253, 0.0646], ["P", "2i", 0.2887, 0.805, 0.4669], ["P", "2i", 0.3721, 0.3202, 0.6713], ["P", "2i", 0.4313, 0.4209, 0.8652], ["P", "2i", 0.4353, 0.7191, 0.7207], ["Te", "1a", 0, 0, 0], ["O", "2i", 0.024, 0.9035, 0.8812], ["O", "2i", 0.0428, 0.1681, 0.8627], ["O", "2i", 0.0422, 0.3662, 0.2207], ["O", "2i", 0.1022, 0.8098, 0.4379], ["O", "2i", 0.2076, 0.3813, 0.5911], ["O", "2i", 0.264, 0.9308, 0.0254], ["O", "2i", 0.2956, 0.3657, 0.9697], ["O", "2i", 0.2944, 0.7315, 0.6222], ["O", "2i", 0.358, 0.9332, 0.4225], ["O", "2i", 0.3664, 0.8457, 0.76], ["O", "2i", 0.3631, 0.6478, 0.1223], ["O", "2i", 0.3666, 0.3195, 0.3299], ["O", "2i", 0.379, 0.4364, 0.7267], ["O", "2i", 0.3878, 0.5876, 0.8419], ["O", "2i", 0.3902, 0.1791, 0.7777], ["O", "2i", 0.4383, 0.6816, 0.4211]], "relaxed_in": "r²SCAN", "starting_structure": "a measured one from the Crystallography Open Database"}, "ground_state": {"method": "r²SCAN", "program": "our DFT code", "energy_above_hull_meV_per_atom": 26, "magnetic_order": "none"}, "notes_on_the_results": {"notes": ["The highest energy at which K 3p holds most of the states is −10.28 eV, with no empty range between that and the next filled states.", "The remaining notes are on the crystal's structure and ground state.", "Learned potentials relaxed some other structures of this formula and put them higher, and DFT didn't calculate them, so one may still be lower."]}, "run_times": {"this_property": ["Our DFT code, r²SCAN single point with density of states (59 atoms, 36 k-points, 288-point k-mesh for the density of states): 4.6 min on 16 vCPUs (AMD EPYC)."]}}